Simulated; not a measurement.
{"material": "amorphous Y₀.₉Ta₀.₁O₁.₆ on monolayer MoSe₂", "family": "amorphous insulators on monolayer channels", "design": {"channel": "MoSe2", "host": "Y", "guest": "Ta", "share": 0.1, "nitrogen": 0}, "what": "one cell of amorphous Y₀.₉Ta₀.₁O₁.₆", "formula": "Ta4Y34O61", "method": "Quenched from the melt with the learned potential PET-MAD, which also gave the vibrations, and relaxed with its cell in r²SCAN (our DFT code). The gap with vibrations is from one snapshot, so its difference from the gap at rest is noisy. A gap is at Γ. It passes over one filled level for every 20 anions, and up to as many empty ones that are spread over fewer than ten atoms. The optical permittivity is from r²SCAN in VASP.", "check_against_measurements": {"summary": "This method failed its check, against 20 barriers for holes by photoemission on MoS₂ and WS₂ of one or more layers. A change of insulator was 1.31 eV off (root mean square), where 0.5 was allowed and predicting no change gives 1.28. The values were 1.0 eV off, and the worst, one each of TiO₂ and ZnO, 2.5 eV. Three changes of channel on silica were 0.95 eV off, against 0.57. Six conduction edges by internal photoemission were from 0.4 eV too low to 1.4 eV too high. These figures are from before hydrogen was tethered to the anions in the melt. The channel's gap, which the barrier for electrons subtracts, is unchecked, as are the density, the permittivity and the bonds.", "properties": {}}, "caveats": ["By our own rule, a cell is partly crystallised if its cations' strongest Bragg peak is over half a perfect crystal's. Glassy ones have 0.15 to 0.4 of it, and some lie between.", "The hybrid's gaps of these glasses can miss those of real films by about 2 eV either way. Silica's is 9.9 eV against a measured 8.9 (Afanas'ev and Stesmans, 2000)."], "quench_ps": 13.8, "partly_crystallised": false, "density_g_cm3": 5.266, "optical_permittivity_zz": 3.835, "gap_ev": {"r2scan": 3.845, "hse06": 4.829, "dielectric_dependent_pbe0": 5.662, "dielectric_dependent_pbe0_with_vibrations": 5.381}, "cations": {"Ta": {"anions_around": 6.25, "median_bond_angstrom": 1.996}, "Y": {"anions_around": 6.235, "median_bond_angstrom": 2.289}}, "largest_force_left_ev_angstrom": 0.058, "structure_from_learned_potential": {"lattice_angstrom": [[11.419, 0.0, 0.0], [0.0, 11.419, 0.0], [0.0, 0.0, 11.419]], "sites_fractional": [["Ta", 0.688, 0.1311, 0.5428], ["O", 0.8203, 0.7444, 0.3948], ["O", 0.1575, 0.5097, 0.0974], ["Y", 0.5841, 0.4793, 0.9448], ["Y", 0.3143, 0.8213, 0.4454], ["Y", 0.4138, 0.7107, 0.9361], ["Y", 0.0354, 0.7303, 0.4066], ["Y", 0.3744, 0.3327, 0.7527], ["O", 0.2096, 0.2739, 0.851], ["O", 0.9435, 0.1407, 0.8159], ["O", 0.7383, 0.2354, 0.6653], ["Y", 0.9034, 0.8794, 0.1586], ["O", 0.3373, 0.9608, 0.5901], ["O", 0.0081, 0.9028, 0.329], ["O", 0.3446, 0.9884, 0.3315], ["Y", 0.1038, 0.1952, 0.705], ["Y", 0.6738, 0.8765, 0.4182], ["O", 0.372, 0.2494, 0.3394], ["Y", 0.5081, 0.3988, 0.2035], ["Y", 0.1489, 0.9152, 0.6801], ["O", 0.0559, 0.5941, 0.8045], ["O", 0.7956, 0.431, 0.573], ["O", 0.0308, 0.7841, 0.0444], ["O", 0.3862, 0.5056, 0.3297], ["Y", 0.7891, 0.3672, 0.3805], ["Y", 0.6354, 0.7158, 0.7268], ["O", 0.8949, 0.0841, 0.2012], ["O", 0.6267, 0.5501, 0.6103], ["Y", 0.8386, 0.3106, 0.8162], ["Y", 0.1313, 0.4482, 0.9094], ["Ta", 0.2611, 0.1452, 0.9573], ["O", 0.8136, 0.1686, 0.4234], ["Y", 0.2865, 0.6193, 0.1823], ["O", 0.6511, 0.0356, 0.8352], ["Y", 0.5865, 0.1706, 0.9569], ["Y", 0.9879, 0.5135, 0.638], ["O", 0.6787, 0.5414, 0.3772], ["Y", 0.4504, 0.9979, 0.7535], ["O", 0.346, 0.0458, 0.0662], ["O", 0.7674, 0.8065, 0.8257], ["Y", 0.2955, 0.387, 0.4676], ["O", 0.4117, 0.159, 0.8619], ["O", 0.5284, 0.6065, 0.8289], ["O", 0.1698, 0.4948, 0.5674], ["O", 0.2194, 0.0383, 0.8212], ["Y", 0.4461, 0.9068, 0.1729], ["Y", 0.0819, 0.3578, 0.1795], ["O", 0.237, 0.2587, 0.083], ["O", 0.7687, 0.2324, 0.9861], ["O", 0.4311, 0.5585, 0.0713], ["O", 0.7572, 0.9854, 0.5804], ["O", 0.7813, 0.4706, 0.9081], ["Y", 0.265, 0.136, 0.2305], ["O", 0.6817, 0.2968, 0.2315], ["O", 0.9138, 0.4058, 0.2456], ["Y", 0.8434, 0.9802, 0.7738], ["Y", 0.5033, 0.6044, 0.458], ["O", 0.5477, 0.7807, 0.0725], ["O", 0.9894, 0.3319, 0.0152], ["O", 0.0074, 0.3572, 0.7389], ["O", 0.5768, 0.3504, 0.7796], ["O", 0.0553, 0.0567, 0.5788], ["O", 0.9343, 0.5638, 0.4552], ["O", 0.2054, 0.7147, 0.3284], ["O", 0.5987, 0.0606, 0.4037], ["O", 0.3817, 0.6896, 0.5667], ["Y", 0.2456, 0.6336, 0.6889], ["O", 0.5859, 0.0398, 0.0962], ["Y", 0.7067, 0.1043, 0.2352], ["Ta", 0.7782, 0.6192, 0.5043], ["O", 0.5087, 0.3253, 0.0333], ["Y", 0.8043, 0.393, 0.0906], ["O", 0.1229, 0.0623, 0.0279], ["Y", 0.4037, 0.1113, 0.4804], ["O", 0.4539, 0.413, 0.5807], ["O", 0.796, 0.7371, 0.0675], ["O", 0.5349, 0.1139, 0.6197], ["Y", 0.923, 0.7179, 0.898], ["O", 0.2956, 0.4955, 0.8153], ["O", 0.6562, 0.5113, 0.1279], ["Y", 0.1677, 0.8772, 0.9664], ["O", 0.2814, 0.2398, 0.5995], ["O", 0.7189, 0.8978, 0.2366], ["O", 0.6418, 0.7393, 0.5351], ["O", 0.2618, 0.7851, 0.818], ["Y", 0.9887, 0.0802, 0.3895], ["O", 0.6217, 0.2936, 0.4804], ["O", 0.1429, 0.7698, 0.5598], ["Ta", 0.6256, 0.3849, 0.621], ["O", 0.8505, 0.9684, 0.986], ["O", 0.5181, 0.8416, 0.831], ["Y", 0.9419, 0.1311, 0.0144], ["O", 0.838, 0.653, 0.6553], ["O", 0.5011, 0.7743, 0.3347], ["Y", 0.6666, 0.6888, 0.1928], ["O", 0.0091, 0.871, 0.8045], ["O", 0.1116, 0.2095, 0.3154], ["Y", 0.6709, 0.8899, 0.9736], ["O", 0.3057, 0.794, 0.0838]]}, "structure_after_r2scan": {"lattice_angstrom": [[11.35, 0.031, 0.107], [0.031, 11.719, 0.028], [0.107, 0.028, 11.197]], "sites_fractional": [["Ta", 0.6868, 0.1314, 0.5473], ["O", 0.8076, 0.7368, 0.371], ["O", 0.1561, 0.5024, 0.0977], ["Y", 0.5725, 0.4797, 0.9486], ["Y", 0.3184, 0.8227, 0.4447], ["Y", 0.4194, 0.7186, 0.9352], ["Y", 0.0393, 0.7324, 0.4064], ["Y", 0.371, 0.3283, 0.7487], ["O", 0.2043, 0.2671, 0.8476], ["O", 0.9449, 0.1413, 0.8139], ["O", 0.7339, 0.2357, 0.6692], ["Y", 0.9012, 0.8798, 0.1641], ["O", 0.3423, 0.9599, 0.5891], ["O", 0.0015, 0.9015, 0.3372], ["O", 0.3453, 0.9923, 0.3322], ["Y", 0.1014, 0.1961, 0.6993], ["Y", 0.6693, 0.8777, 0.4169], ["O", 0.3793, 0.2537, 0.3364], ["Y", 0.5131, 0.3899, 0.2192], ["Y", 0.1539, 0.916, 0.6797], ["O", 0.0533, 0.5925, 0.8048], ["O", 0.7965, 0.4292, 0.5751], ["O", 0.0352, 0.7878, 0.052], ["O", 0.3855, 0.5069, 0.3293], ["Y", 0.7917, 0.3609, 0.3847], ["Y", 0.6454, 0.7169, 0.7266], ["O", 0.8959, 0.0808, 0.2054], ["O", 0.6265, 0.5498, 0.6089], ["Y", 0.8394, 0.3065, 0.8159], ["Y", 0.1266, 0.4427, 0.9053], ["Ta", 0.2601, 0.1423, 0.9549], ["O", 0.8161, 0.1713, 0.4291], ["Y", 0.2836, 0.6167, 0.1786], ["O", 0.6563, 0.0375, 0.8362], ["Y", 0.586, 0.1726, 0.9549], ["Y", 0.983, 0.5149, 0.6369], ["O", 0.6769, 0.5341, 0.3769], ["Y", 0.448, 0.9978, 0.756], ["O", 0.3436, 0.0422, 0.0652], ["O", 0.7754, 0.8109, 0.824], ["Y", 0.2942, 0.3897, 0.4654], ["O", 0.4125, 0.163, 0.8621], ["O", 0.5352, 0.6126, 0.8301], ["O", 0.1671, 0.4996, 0.5619], ["O", 0.2325, 0.0326, 0.8184], ["Y", 0.4462, 0.9071, 0.1733], ["Y", 0.0809, 0.3528, 0.179], ["O", 0.2369, 0.2545, 0.0808], ["O", 0.7685, 0.2269, 0.9925], ["O", 0.4265, 0.5664, 0.061], ["O", 0.7559, 0.9874, 0.5799], ["O", 0.7723, 0.4579, 0.9066], ["Y", 0.2716, 0.14, 0.231], ["O", 0.6845, 0.2948, 0.2371], ["O", 0.9128, 0.4024, 0.2451], ["Y", 0.848, 0.9815, 0.773], ["Y", 0.4997, 0.6036, 0.4627], ["O", 0.5516, 0.7824, 0.0747], ["O", 0.9874, 0.3276, 0.0131], ["O", 0.0079, 0.3578, 0.7347], ["O", 0.5683, 0.3526, 0.7803], ["O", 0.0563, 0.0538, 0.5809], ["O", 0.9353, 0.5699, 0.4494], ["O", 0.2094, 0.718, 0.327], ["O", 0.5996, 0.0636, 0.4055], ["O", 0.3795, 0.6927, 0.5699], ["Y", 0.2414, 0.6329, 0.6914], ["O", 0.5823, 0.0423, 0.0943], ["Y", 0.7051, 0.1047, 0.2318], ["Ta", 0.7757, 0.6185, 0.4933], ["O", 0.5122, 0.3236, 0.0447], ["Y", 0.7989, 0.3894, 0.0905], ["O", 0.1213, 0.062, 0.0245], ["Y", 0.4041, 0.1129, 0.4807], ["O", 0.4512, 0.4182, 0.5779], ["O", 0.7998, 0.7391, 0.0679], ["O", 0.5302, 0.1168, 0.6243], ["Y", 0.9308, 0.7267, 0.902], ["O", 0.2913, 0.4864, 0.8086], ["O", 0.6518, 0.5105, 0.13], ["Y", 0.173, 0.8801, 0.9713], ["O", 0.28, 0.2404, 0.5938], ["O", 0.7141, 0.907, 0.2337], ["O", 0.6431, 0.7366, 0.5316], ["O", 0.2616, 0.7816, 0.8205], ["Y", 0.9877, 0.0778, 0.3905], ["O", 0.6199, 0.2932, 0.4837], ["O", 0.144, 0.772, 0.5611], ["Ta", 0.6245, 0.3881, 0.622], ["O", 0.8532, 0.9691, 0.988], ["O", 0.5245, 0.8457, 0.8281], ["Y", 0.9412, 0.1295, 0.0159], ["O", 0.8354, 0.6525, 0.648], ["O", 0.4997, 0.7787, 0.3394], ["Y", 0.6697, 0.6848, 0.1931], ["O", 0.0157, 0.8757, 0.8095], ["O", 0.1127, 0.2069, 0.3164], ["Y", 0.6731, 0.8938, 0.9743], ["O", 0.3083, 0.7956, 0.0866]]}, "run_times": ["r²SCAN and HSE06 on the channel in our DFT code, 2 runs (3 to 12 atoms): 10 to 58 s each on 16 vCPUs (AMD EPYC).", "melt, quench and vibrations of the glass with PET-MAD, 6 runs (99 atoms): 1,136 to 1,350 s each on 4 vCPUs (AMD EPYC, Intel Xeon).", "r²SCAN relaxation of the glass in our DFT code, 6 runs (99 atoms): 85 to 481 s each on 16 vCPUs (AMD EPYC, Intel Xeon).", "levels of the glass in our DFT code, once with HSE06 and twice with dielectric-dependent PBE0, 6 runs (99 atoms): 173 to 335 s each on 16 vCPUs (AMD EPYC).", "melt and quench of the film with PET-MAD, 16 runs (126 atoms): 772 to 1,404 s each on 4 vCPUs (AMD EPYC, Intel Xeon).", "relaxation of the sheet on the film with PET-MAD and D3, 16 runs (162 atoms): 324 to 1,175 s each on 4 vCPUs (AMD EPYC, Intel Xeon).", "r²SCAN+rVV10 relaxation of the stack in our DFT code, 16 runs (162 atoms): 83 to 150 s each on 16 vCPUs (AMD EPYC)."]}